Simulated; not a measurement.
{"property": "hyperfine couplings of a paramagnetic defect, as ESR and ENDOR would see them", "host": "hexagonal La₂O₃", "formula": "La2O3", "defect": "Hf on a site of La next to a vacancy of La", "symbol": "Hf_La–v_La", "charge": 1, "spin_S": "1/2", "method": "Every coupling is calculated by DFT, and not measured, in the plane-wave PAW program VASP 6.6.1 (a patched build), with the tensors as in Szász, Hornos, Marsman and Gali (Phys. Rev. B 88, 075202). Each is under its method's name: the screened hybrid HSE06; DD-PBE0, an unscreened hybrid with a share of 1/ε∞ = 0.225 of exact exchange (with ε∞ from r²SCAN in our DFT code); the meta-GGA r²SCAN; or the GGA PBEsol. With less exact exchange a trapped carrier tends to spread further. The cell has 120 sites, on r²SCAN's lattice from our DFT code, with the Γ point alone, a cutoff of 400 eV and the PAW files Hf_sv, La_GW and O. The starting structure and the spin came from an earlier search over sites, shapes and spins, in r²SCAN and HSE06 in our DFT code. HSE06 relaxed it at that spin, aiming at forces under 0.05 eV/Å. Each method was then made self-consistent at that one structure and spin, from HSE06's orbitals. The contact term includes VASP's perturbative term for the core's polarisation at O, which VASP finds with a GGA's potential in every method. It leaves out the frozen core's polarisation at Hf and La. No quadrupole coupling is given for Hf and La, as the field gradient there depends too much on the PAW file or on spin–orbit coupling. The calculation is scalar-relativistic, with no spin–orbit coupling, and so has no g shift and no orbital term. It has no vibrations either. Nuclear spins, moments and abundances are from EasySpin's table, after Stone (IAEA INDC(NDS)-0658 and 0650).", "lab_check": "For nuclei other than transition-metal guests' own, the method passed its check against 73 measured couplings of 45 centres: HSE06's median error in a coupling's size was 7%, with 65 within 30%. DD-PBE0's was 7%, r²SCAN's 10% and PBEsol's 19%. HSE06's median error in 16 measured quadrupole couplings' sizes was 8%, and 58 of 71 centres had the point group of their source's model. Signs weren't checked, and many of the measured values were read from abstracts or from others' tables. Another 8 measured centres have no finished calculation.", "known_error": "In tests in HSE06 on a few centres, the largest coupling of the atom with the most spin changed by up to 7% in a cell twice as large (5 centres, in SiC, AlN, Si₃N₄ and HfO₂), by up to 3% with a higher cutoff and finer grids (9 centres), and by under 1% when relaxed further (10). In the first two of those tests, weaker couplings changed by up to 11% and 6%. All of those were at the Γ point. For five more centres in smaller cells of InGaZnO₄, In₂O₃ and ZnO, three of them at a mean-value point, the higher cutoff and finer grids changed none by over 4%. In narrower gaps the spin reaches further, and the errors are larger: for Se⁺ in Si, in PBEsol, 512 sites on a mesh changed the nearest Si's coupling by about 20%, and a weaker one by over a factor of two. Each PAW file was tested on a few small radicals or free ions, against all-electron X2C in PySCF in the same functional, with the coupling's operator by our own code. Each isotope below has VASP's error in a for the worst test with s-like spin, and for the worst with pure p or d spin, whose a comes from polarisation alone, where there was such a test. Those errors are percentages of the all-electron HSE06 value, and a positive one lies on the side away from zero. With p or d spin, much of r²SCAN's and PBEsol's difference from HSE06 in a is this error in the core's treatment, so b and the atoms' spins compare the functionals more fairly. The field gradients weren't tested in that way. Quadrupole couplings of B, Zn, Ga, Ge and In may be somewhat off. Searching 61 defects again, with three times the random moves, found a lower state at 7 of their 183 stable charges (4%).", "definitions": "Couplings are for H = S·A·I, with the state's whole spin S, and include the sign of the isotope's magnetic moment. The isotropic part a is the contact term. The axial part b is half of the dipolar principal value of largest size, so an axial tensor has a + 2b along its axis and a − b across it. At g = 2, 28.0 MHz splits a line by 1 mT. Vzz is the electric field gradient's principal value of largest size, and η is |Vxx − Vyy|/|Vzz|. In the methods other than HSE06, b and Vzz are from the principal values whose axes lie nearest to HSE06's. An atom's spin is the net spin, in electrons, of all the space that is nearer to it than to any other atom, so a vacancy's is shared among its neighbours. The parts by angular momentum are those within its PAW sphere, which misses much of a diffuse orbital and can take in some of a neighbour's. Places are in Å from the defect's middle. They and the axes are in the Cartesian frame of the primitive cell below. A small v is a vacancy.", "notes": ["The search met a lower state, at this charge or another, in which the host had rearranged further or another defect had formed. That state wasn't taken as a start."], "structure_in_HSE06": {"in_words": "One O lies between the sites, with 1 O at 1.33 Å and 2 La at 2.63 to 2.79 Å. One Hf lies 0.31 Å from a 7-fold site of La, with 6 O at 2.09 to 2.17 Å. A 7-fold site of La is empty, 1.67 Å from the O and 4.19 Å from the Hf. A 4-fold site of O is empty, 1.95 Å from the O and 2.68 Å from the Hf. The two empty sites are 2.37 Å apart. Those two atoms are 3.99 Å apart. Of the host's other atoms, these have drawn together: O–La from 3.68 to 2.71 Å. Of the host's other atoms, these have drawn apart: La–O from 2.73 to 3.66 Å. A host's atom between the sites, with an empty site beside it, has sometimes just swung aside, with its bonds whole.", "atoms_as_element_x_y_z_spin": ["O 0.16 -1.38 0.64 0.57", "Hf 0.59 2.55 0.06 0.00", "O 0.58 -2.35 1.44 0.39", "O -0.85 1.68 1.30 0.00", "O 0.64 4.24 1.30 0.00", "O 1.97 1.23 1.01 0.01", "O 0.59 1.96 -1.99 0.00", "O -1.18 3.47 -0.72 0.00", "O 2.42 3.44 -0.67 0.00", "La 2.71 -1.14 0.04 0.00", "O -3.44 0.06 -0.72 0.00", "O -1.35 -3.62 -0.80 0.01", "O 2.44 -1.03 -2.28 0.00", "La 0.61 0.06 -3.33 0.00", "La 0.52 0.20 2.91 0.00", "O -3.60 -2.47 1.72 0.00", "O -1.39 -1.05 3.55 0.00", "O -1.37 -1.15 -3.36 0.00", "La 0.58 -4.60 -0.15 0.00", "O 2.58 -3.38 -0.63 0.00", "La -1.54 -3.36 2.96 0.00", "O 2.52 -1.07 3.36 0.02", "La -1.31 3.44 3.01 0.00", "La 2.58 3.44 3.00 0.00", "La -1.38 5.70 -0.05 0.00", "O 0.64 2.32 3.78 0.00"]}, "spin_on_all_atoms_by_element": {"HSE06": {"Hf": 0.0, "La": 0.0, "O": 1.0}, "DD-PBE0": {"Hf": 0.0, "La": 0.0, "O": 1.0}, "r²SCAN": {"Hf": 0.0, "La": 0.0, "O": 1.0}, "PBEsol": {"Hf": 0.0, "La": 0.01, "O": 0.99}}, "isotopes": {"¹⁷O": {"I": "5/2", "γ/2π_MHz/T": -5.774, "Q_barn": -0.0256, "natural_abundance_percent": 0.038, "tests_on_radicals": {"with s-like spin": {"all_electron_a_in_HSE06_MHz": -275, "VASP's_error_percent": {"HSE06": 3, "r²SCAN": 15, "PBEsol": 6}}, "with pure p spin": {"all_electron_a_in_HSE06_MHz": -58.8, "VASP's_error_percent": {"HSE06": 5, "r²SCAN": 69, "PBEsol": 19}}, "VASP's_error_in_b_in_HSE06_percent": 2}}, "¹⁷⁷Hf": {"I": "7/2", "γ/2π_MHz/T": 1.728, "Q_barn": 3.37, "natural_abundance_percent": 18.6, "tests_on_radicals": {"with pure d spin": "none", "with s-like spin": {"all_electron_a_in_HSE06_MHz": 511, "VASP's_error_percent": {"HSE06": 10, "r²SCAN": 10, "PBEsol": 12}}, "VASP's_error_in_b_in_HSE06_percent": -7}}, "¹³⁹La": {"I": "7/2", "γ/2π_MHz/T": 6.061, "Q_barn": 0.2, "natural_abundance_percent": 99.91, "tests_on_radicals": {"with pure d spin": "none", "with s-like spin": {"all_electron_a_in_HSE06_MHz": 2920, "VASP's_error_percent": {"HSE06": -8, "r²SCAN": -11, "PBEsol": -17}}, "VASP's_error_in_b_in_HSE06_percent": -2}}}, "about_the_shells": "No symmetry was imposed on the runs. The approximate point group has those of the crystal's operations that keep the nearby atoms within 0.07 Å (0.2 Å in a flexible network, if its bonds match), and the main spins and their couplings within 15%, in HSE06 or on a mesh if one was run. Spins and tensors are averaged over it, since the supercell and its k-point often have less symmetry than the defect. Where they split like nuclei by more than that, the group found is too low. A shell is the nuclei of one element that lie about as far from the defect's middle and whose principal values match within about 5% of the largest, by symmetry or by chance. Its values are their mean, and its place, neighbours and axis are those of one of them. Only the defect's own atoms, those with the most spin and the most strongly coupled are given, and none that lies nearly as close to the defect's image in the next cell. The values are for one frozen structure, whose spin can be gathered on fewer atoms than ESR finds. A real centre that hops or tunnels between like distortions shows their average, and one on another of the host's sites may differ.", "approximate_point_group": "C1", "shells": [{"nucleus": "¹⁷O", "count": 1, "role": "the defect's own and the one with the most spin in HSE06", "place_Å": "0.16 -1.38 0.64", "neighbours": "1 O at 1.33 Å and 2 La at 2.63 to 2.79 Å", "spin_on_each_atom": {"HSE06": 0.565, "DD-PBE0": 0.561, "r²SCAN": 0.531, "PBEsol": 0.484}, "spin_in_its_sphere_in_HSE06": {"s": 0.009, "p": 0.468}, "isotropic_a_MHz": {"HSE06": -42.4, "DD-PBE0": -39.4, "r²SCAN": -68.2, "PBEsol": -17.6}, "core's_part_of_a_in_HSE06_MHz": 80.6, "axial_b_MHz": {"HSE06": -97.0, "DD-PBE0": -96.2, "r²SCAN": -91.8, "PBEsol": -80.4}, "principal_values_in_HSE06_MHz": [-236, 56.2, 53.0], "axis_of_b_in_HSE06": "0.41 0.65 0.64", "quadrupole_coupling_eQVzz/h_MHz": {"HSE06": 16.9, "DD-PBE0": 16.8, "r²SCAN": 16.3, "PBEsol": 15.0}, "η_in_HSE06": 0.68}, {"nucleus": "¹⁷⁷Hf", "count": 1, "role": "the defect's own", "place_Å": "0.59 2.55 0.07", "from_the_nearest_atom_with_the_most_spin_Å": 3.99, "neighbours": "6 O at 2.09 to 2.17 Å", "spin_on_each_atom": {"HSE06": 0.0, "DD-PBE0": 0.0, "r²SCAN": 0.0, "PBEsol": 0.0}, "isotropic_a_MHz": {"HSE06": -0.34, "DD-PBE0": -0.34, "r²SCAN": -0.53, "PBEsol": -0.71}, "axial_b_MHz": {"HSE06": 0.04, "DD-PBE0": 0.03, "r²SCAN": 0.03, "PBEsol": 0.01}, "principal_values_in_HSE06_MHz": [-0.39, -0.36, -0.27]}, {"nucleus": "¹⁷O", "count": 1, "place_Å": "0.58 -2.35 1.44", "from_the_nearest_atom_with_the_most_spin_Å": 1.33, "neighbours": "1 O at 1.33 Å and 5 La at 2.75 to 2.95 Å", "spin_on_each_atom": {"HSE06": 0.388, "DD-PBE0": 0.388, "r²SCAN": 0.374, "PBEsol": 0.357}, "spin_in_its_sphere_in_HSE06": {"s": 0.006, "p": 0.318}, "isotropic_a_MHz": {"HSE06": -33.7, "DD-PBE0": -31.4, "r²SCAN": -50.9, "PBEsol": -14.4}, "core's_part_of_a_in_HSE06_MHz": 55.9, "axial_b_MHz": {"HSE06": -68.7, "DD-PBE0": -68.5, "r²SCAN": -65.9, "PBEsol": -60.0}, "principal_values_in_HSE06_MHz": [-171, 37.3, 32.8], "axis_of_b_in_HSE06": "0.39 0.67 0.63", "quadrupole_coupling_eQVzz/h_MHz": {"HSE06": -13.7, "DD-PBE0": -13.6, "r²SCAN": -13.7, "PBEsol": -12.9}, "η_in_HSE06": 0.99}, {"nucleus": "¹³⁹La", "count": 1, "place_Å": "0.58 -4.60 -0.15", "from_the_nearest_atom_with_the_most_spin_Å": 3.35, "neighbours": "7 O at 2.26 to 2.81 Å", "spin_on_each_atom": {"HSE06": 0.004, "DD-PBE0": 0.005, "r²SCAN": 0.005, "PBEsol": 0.007}, "spin_in_its_sphere_in_HSE06": {"s": 0.001, "p": 0.004}, "isotropic_a_MHz": {"HSE06": 12.5, "DD-PBE0": 12.6, "r²SCAN": 17.9, "PBEsol": 9.28}, "axial_b_MHz": {"HSE06": 9.85, "DD-PBE0": 10.2, "r²SCAN": 12.5, "PBEsol": 14.9}, "principal_values_in_HSE06_MHz": [32.2, 2.73, 2.47], "axis_of_b_in_HSE06": "0.01 0.79 0.61"}, {"nucleus": "¹³⁹La", "count": 1, "place_Å": "0.52 0.20 2.91", "from_the_nearest_atom_with_the_most_spin_Å": 2.79, "neighbours": "8 O at 2.29 to 2.95 Å", "spin_on_each_atom": {"HSE06": 0.0, "DD-PBE0": 0.0, "r²SCAN": -0.001, "PBEsol": 0.002}, "spin_in_its_sphere_in_HSE06": {"d": -0.001}, "isotropic_a_MHz": {"HSE06": -10.8, "DD-PBE0": -10.1, "r²SCAN": -8.91, "PBEsol": -8.15}, "axial_b_MHz": {"HSE06": 2.92, "DD-PBE0": 2.92, "r²SCAN": 3.0, "PBEsol": 3.19}, "principal_values_in_HSE06_MHz": [-15.3, -12.1, -4.93], "axis_of_b_in_HSE06": "0.24 0.04 0.97"}, {"nucleus": "¹³⁹La", "count": 1, "place_Å": "2.71 -1.14 0.04", "from_the_nearest_atom_with_the_most_spin_Å": 2.63, "neighbours": "7 O at 2.27 to 2.82 Å", "spin_on_each_atom": {"HSE06": -0.004, "DD-PBE0": -0.004, "r²SCAN": -0.005, "PBEsol": -0.005}, "spin_in_its_sphere_in_HSE06": {"p": -0.001, "d": -0.002, "f": -0.001}, "isotropic_a_MHz": {"HSE06": -10.6, "DD-PBE0": -10.3, "r²SCAN": -11.9, "PBEsol": -9.25}, "axial_b_MHz": {"HSE06": 0.82, "DD-PBE0": 0.82, "r²SCAN": 0.92, "PBEsol": 0.71}, "principal_values_in_HSE06_MHz": [-11.9, -11.0, -8.98], "axis_of_b_in_HSE06": "-0.52 0.84 0.16"}, {"nucleus": "¹⁷O", "count": 1, "place_Å": "2.52 -1.07 3.36", "from_the_nearest_atom_with_the_most_spin_Å": 3.61, "neighbours": "4 La at 2.41 to 2.68 Å", "spin_on_each_atom": {"HSE06": 0.016, "DD-PBE0": 0.017, "r²SCAN": 0.026, "PBEsol": 0.035}, "spin_in_its_sphere_in_HSE06": {"p": 0.015}, "isotropic_a_MHz": {"HSE06": -2.97, "DD-PBE0": -2.92, "r²SCAN": -4.89, "PBEsol": -3.06}, "core's_part_of_a_in_HSE06_MHz": 2.41, "axial_b_MHz": {"HSE06": -2.97, "DD-PBE0": -3.09, "r²SCAN": -4.52, "PBEsol": -5.49}, "principal_values_in_HSE06_MHz": [-8.91, -0.04, 0.04], "axis_of_b_in_HSE06": "0.72 0.37 0.58", "quadrupole_coupling_eQVzz/h_MHz": {"HSE06": -1.57, "DD-PBE0": -1.58, "r²SCAN": -1.52, "PBEsol": -1.58}, "η_in_HSE06": 0.18}, {"nucleus": "¹³⁹La", "count": 1, "place_Å": "2.66 -3.44 2.98", "from_the_nearest_atom_with_the_most_spin_Å": 4.0, "neighbours": "7 O at 2.28 to 2.80 Å", "spin_on_each_atom": {"HSE06": -0.001, "DD-PBE0": -0.001, "r²SCAN": -0.001, "PBEsol": -0.001}, "spin_in_its_sphere_in_HSE06": {"d": -0.001}, "isotropic_a_MHz": {"HSE06": -3.61, "DD-PBE0": -3.61, "r²SCAN": -4.7, "PBEsol": -5.1}, "axial_b_MHz": {"HSE06": 0.91, "DD-PBE0": 0.92, "r²SCAN": 0.91, "PBEsol": 0.96}, "principal_values_in_HSE06_MHz": [-4.7, -4.34, -1.78], "axis_of_b_in_HSE06": "0.87 -0.44 0.21"}], "agreement_between_methods": {"about": "Each is against HSE06. The overlap is 1 − Σ|s − s′|/Σ(|s| + |s′|) over all atoms, and is 1 where their spins are the same. The counts and the mean are over the shells above that have a principal value of 5 MHz or more in HSE06, and the mean is of the changes' sizes, in the principal value whose axis lies nearest to that of HSE06's largest. DD-PBE0 has nearly HSE06's share of exact exchange in this host, so their agreement is little test.", "DD-PBE0": {"overlap_of_the_atoms'_spins": 1.0, "shells_with_the_same_sign_of_a": "6 of 6", "same_strongest_shell": true, "mean_change_in_the_largest_principal_value_percent": 3}, "r²SCAN": {"overlap_of_the_atoms'_spins": 0.95, "shells_with_the_same_sign_of_a": "6 of 6", "same_strongest_shell": true, "mean_change_in_the_largest_principal_value_percent": 22}, "PBEsol": {"overlap_of_the_atoms'_spins": 0.89, "shells_with_the_same_sign_of_a": "6 of 6", "same_strongest_shell": true, "mean_change_in_the_largest_principal_value_percent": 27}}, "host_crystal": {"space_group": "P-3m1", "primitive_cell_Å": ["3.9352 0.0000 0.0000", "-1.9676 3.4080 0.0000", "0.0000 0.0000 6.1270"], "supercell_matrix": [[2, 4, 0], [2, -2, 0], [-1, -2, -2]], "nearest_image_Å": 13.6}, "run_times": ["a rough start in PBEsol or PBEsol+U, an HSE06 relaxation, and the couplings in HSE06 and then in the three other methods, in VASP (119 atoms): 16,598 s on 16 vCPUs (Intel Xeon)."]}